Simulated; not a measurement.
{"formula": "SrPtPoO6", "space_group": "P312", "property": "refractive index and optical absorption", "method": {"name": "r²SCAN by independent particles, moved to HSE06's gap, without excitons, local fields, phonons or spin–orbit coupling", "program": "dft", "known_error": "In our tests on 54 crystals with direct gaps over 1.2 eV, it missed the refractive index measured below the gap by 3% on average, while Abbe numbers were about a quarter too high, and absorption near the edge was often only half the measured."}, "notes": ["If p, d or f levels of Pt and Po form a band edge, spin–orbit coupling mixes them, which can brighten a weak or forbidden transition, though not one that parity forbids.", "The onsets share the error of HSE06's gap. We have no test on such crystals, and in our tests on nine compounds of Pd, Pt or Ir without moments, none an oxide, fluoride or chloride, HSE06 missed the measured gap by 0.3 eV on average, either way.", "Coordinates of k are in the reciprocal axes of the conventional cell.", "The remaining notes are on the crystal's structure and ground state.", "Nearly all the compounds of Po from which the hull is built are copies of like elements' compounds, so a missing competing phase is likelier than usual.", "In our tests on compounds of Rh, Ir, Pd, Pt or Au with oxygen or a halogen, the gap in r²SCAN was typically 30 to 50% narrower than HSE06's, which may itself be too wide."], "caution": "Some of these results are doubtful; see the notes after them.", "structure": {"cell": {"a": 5.383, "c": 5.378}, "sites": [["Sr", "1a", 0, 0, 0], ["Pt", "1d", "1/3", "2/3", 0.5], ["Po", "1f", "2/3", "1/3", 0.5], ["O", "6l", 0.0128, 0.3719, 0.706]], "relaxed_in": "r²SCAN", "starting_structure": "a guess, made by putting other elements into another crystal's structure, with its cell estimated from like compounds, by learned potentials and a fit to DFT's volumes"}, "values": {"refractive_index_at_long_wavelengths": 2.28, "electronic_permittivity": 5.19, "refractive_index_at_589_nm": 2.52, "refractive_index_at_589_nm_by_polarisation": {"across c": 2.7, "along c": 2.11}, "birefringence_at_long_wavelengths": 0.366, "birefringence_at_589_nm": 0.594, "abbe_number": null, "onset_of_direct_absorption_at_1_per_μm_eV": 2.72, "onset_above_band_gap_eV": 0.42, "onset_of_direct_absorption_at_10_per_μm_eV": 2.74, "direct_absorption_at_589_nm_per_μm": 0, "efficiency_of_an_ideal_solar_cell_0.5_μm_thick_by_direct_absorption_percent": 6.8}, "ground_state": {"method": "r²SCAN", "program": "dft", "energy_above_hull_meV_per_atom": 0, "magnetic_order": "none"}, "notes_on_the_results": {"notes": ["Every transition is moved up by 1.05 eV, which makes the least direct gap 2.72 eV, as in HSE06. The band gap in HSE06 is 2.31 eV, and without phonons nothing is absorbed between the two.", "The transition across r²SCAN's least direct gap, at a point near k = (0, 0, 0.04), is weak: its Kane energy 2|p|²/m is 0.01 eV, as a mean over polarisations (0.02 across c and 0.00 along c). The first transition at that point whose mean Kane energy is 1 eV or more lies 2.16 eV higher. But absorption is strong just above that gap, so the transition across the least direct gap doesn't describe the edge.", "The polarisations' onsets lie close together: their spread, from where one reaches 1 per μm to where all do, is 0.01 eV.", "Up to 10 eV, the mean ε₂, smoothed by 0.1 eV, has 5 peaks, of which the lowest in energy and the most prominent are 7.6 at 2.9 eV, 5.6 at 5.6 eV, 6.7 at 7.3 eV and 5.0 at 9.3 eV.", "The mean index rises by 0.4480 from 656 to 486 nm, for an Abbe number of 3.4, which doesn't count, since the crystal absorbs at or near those wavelengths.", "Sunlight (AM1.5G) offers 8.9 mA/cm² above the band gap of 2.31 eV, of which a film 500 nm thick on a mirror, with no reflection at its front, absorbs 3.7 by direct transitions. With only the radiative loss of a perfect absorber with that gap, a film's efficiency would be 6.8%. With so indirect a gap a real film also absorbs with a phonon's help, as silicon does, and could be far more efficient.", "Spin–orbit coupling, which is left out, narrows the least direct gap by 0.21 eV, and may move the onsets by as much."]}, "run_times": {"this_property": ["HSE06 single point with band energies (9 atoms, 5×5×5 k-mesh, bands at 6 k-points): 54 s on 16 vCPUs (Intel Xeon).", "r²SCAN single point with independent-particle optics, 2 runs (9 atoms, 150 k-points): 13 s (1 k-point for the optics, 24 empty bands) and 3.5 min (39 empty bands, k·p interpolation between the k-points) on 4 vCPUs.", "Together these used 29 vCPU-minutes."]}}